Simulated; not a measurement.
{"material": "Mo(110) on LaAlO₃(11−20) (rhombohedral perovskite structure)", "family": "metal films on oxides and halides", "design": {"metal": "Mo(110)", "substrate": "LaAlO3(11-20)"}, "interface": "Mo(110) on LaAlO₃(11−20) (rhombohedral perovskite structure)", "metal_structure": "bcc", "model": "A clean film on a clean face, at 0 K. It is strained to a common cell with at least six of its atoms to a layer, and never to a smaller one or a multiple of that, even where the two lattices match, so it usually meets the face at many different sites. The work of adhesion is the work to part them, or twice the metal's surface energy if that is less. The contact angle follows from it by the Young–Dupré equation.", "method": "r²SCAN+rVV10 with PAW at 450 eV, in the DFT code. The learned potential PET-MAD searched for the face's reconstruction and the film's placing, and DFT relaxed the lowest that it found, with the ceramic's lower half held and the film's outer layers rigid. There is no dipole correction. Each material's crystal and surface energy, and an insulator's band edges, were calculated once beforehand, and aren't among this design's timed runs.", "check_against_measurements": {"summary": "The work of adhesion was compared with published wetting, mostly read at second hand (Harding 1970, Ogino 1973, Li 1992, Gladkikh 2015, and others). Nearly all is of liquid drops, whose works were divided by 0.78, the median ratio of the liquids' measured tensions to the calculated surface energies. On 46 pairs, changes were 0.73 J/m² off, against 0.84 for predicting none, but changes of substrate alone were no better than predicting none, and Fe, Co and Ni on silica came out about 1 J/m² too low. So the least change is supported only for a change of metal. A single contact angle, fitted to all pairs, does better, at 0.60. Pairs that reacted in the laboratory were left out, though some are allowed here, such as Ti on MgO. The angle was not scored, and the height and the barrier are unchecked. Three pairs that were found later, on Y₂O₃ and BaTiO₃, were missed by 0.4 to 0.6 J/m², and leave those figures nearly as they are. Only 16 of the listed crystals were compared, so the rest are unchecked, as are films of Sb, Bi and compounds.", "properties": {"work of adhesion": {"bar": "missed, with an error in a change of 0.73 J/m² where at most 0.45 was allowed, and 73% of signs right where 80% were needed", "least_change_taken_as_resolved": "0.8 J/m²"}}, "failed": {"a work of adhesion's change between two substrates": "an error in a change of 0.68 J/m², against a bar of 0.45 and 0.60 for predicting no change"}}, "work_of_adhesion_J_per_m2": 1.91, "work_to_part_J_per_m2": 1.91, "work_to_part_before_sides_relax_J_per_m2": 2.47, "work_to_part_by_PET_MAD_J_per_m2": 1.36, "given_back_as_sides_relax_J_per_m2": {"film": 0.1, "ceramic": 0.46}, "contact_angle_degrees": 116, "metal_surface_energy_J_per_m2": 3.37, "ceramic_surface_energy_mean_of_both_faces_J_per_m2": 1.86, "first_layer_above_highest_ceramic_atom_angstrom": 1.81, "first_layer_to_nearest_ceramic_atom": {"Mo–O": {"least_angstrom": 2.15, "mean_angstrom": 2.53, "film_atoms": 6, "film_atoms_near_the_least": 4, "near_means_within_angstrom": 0.35}, "Mo–La": {"least_angstrom": 3.2, "mean_angstrom": 3.56, "film_atoms": 6, "film_atoms_near_the_least": 4, "near_means_within_angstrom": 0.35}, "Mo–Al": {"least_angstrom": 3.0, "mean_angstrom": 3.57, "film_atoms": 6, "film_atoms_near_the_least": 2, "near_means_within_angstrom": 0.35}}, "in_the_top_angstrom_of_a_cell_of_the_bare_face": "3 O and 2 La", "area_angstrom2": 40.4, "film_principal_strains": [-0.0168, -0.0195], "angle_as_laid_between_film_shortest_in_plane_bond_and_face_shortest_repeat_degrees": 0.0, "k_mesh": [5, 4, 1], "electron_barrier_with_HSE06_edges_eV": 1.39, "ceramic_HSE06_gap_on_its_mesh_eV": 5.29, "barrier_range_over_the_middle_atoms_eV": 0.29, "barrier_definition": "The bulk's HSE06 conduction edge, lined up on the electrostatic potential at the slab's middle atoms, less the slab's r²SCAN+rVV10 Fermi level. The range is the span of those atoms' line-ups. That span is between single sites of a thin, relaxed slab, and isn't the mean's error. In 173 test designs the innermost atoms alone moved the mean by at most about 0.25 eV.", "bulk_HSE06_and_r2SCAN_edges_seconds_on_16_CPUs": 36, "crystals": ["LaAlO₃ is indexed in R-3c, with a = 5.353 Å, c = 13.077 Å, as DFT relaxed it. It started from the Crystallography Open Database's entry 1521190, which PET-MAD relaxed first."], "structure_relaxed_by_PET_MAD": {"cell_angstrom": [[-0.014, 5.344, 0.0], [-7.564, 0.0, 0.0], [0.0, 0.0, 29.738]], "elements": ["O", "O", "O", "La", "La", "Al", "Al", "O", "O", "O", "O", "O", "O", "La", "La", "Al", "Al", "O", "O", "O", "O", "O", "O", "La", "La", "Al", "Al", "O", "O", "O", "O", "O", "O", "La", "La", "Al", "Al", "O", "O", "O", "Mo", "Mo", "Mo", "Mo", "Mo", "Mo", "Mo", "Mo", "Mo", "Mo", "Mo", "Mo", "Mo", "Mo", "Mo", "Mo", "Mo", "Mo", "Mo", "Mo", "Mo", "Mo", "Mo", "Mo"], "positions_angstrom": [[-3.806, 1.671, 5.5], [-7.553, 3.668, 5.5], [-1.905, 5.341, 6.412], [-1.898, 2.67, 6.418], [-5.68, 2.669, 6.457], [-0.032, 5.124, 6.594], [-3.764, 0.216, 6.594], [-5.687, 5.342, 6.539], [-3.74, 3.911, 7.615], [-0.057, 1.429, 7.616], [-0.078, 4.144, 8.091], [-3.719, 1.197, 8.091], [-5.68, 2.671, 9.063], [-5.687, 5.342, 9.209], [-1.904, 5.342, 9.22], [-3.802, 2.677, 9.187], [-7.558, 2.665, 9.187], [-1.898, 2.671, 9.292], [-7.461, 1.261, 10.464], [-3.898, 4.082, 10.464], [-7.468, 3.933, 10.614], [-3.891, 1.41, 10.614], [-1.903, 5.316, 11.792], [-1.904, 2.668, 11.844], [-5.688, 2.673, 11.843], [-7.56, 5.344, 11.868], [-3.798, -0.006, 11.863], [-5.685, 5.357, 12.001], [-3.745, 3.915, 13.1], [-0.102, 1.418, 13.089], [-3.704, 1.221, 13.394], [-0.022, 4.117, 13.422], [-5.687, 2.608, 14.396], [-5.671, 5.354, 14.535], [-1.909, 5.299, 14.501], [-3.783, 2.713, 14.528], [-0.014, 2.586, 14.529], [-1.882, 2.739, 14.577], [-7.571, 1.175, 15.741], [-3.87, 4.095, 15.749], [-6.451, 4.387, 17.679], [-6.404, 7.128, 17.462], [-8.922, 6.185, 17.508], [-11.373, 5.418, 17.412], [-8.898, 3.568, 17.585], [-11.532, 7.988, 17.46], [-5.148, 3.562, 19.721], [-5.142, 6.248, 19.724], [-7.675, 5.361, 19.747], [-10.205, 4.456, 19.715], [-7.702, 7.99, 19.741], [-10.225, 7.119, 19.72], [-6.418, 4.447, 22.016], [-6.425, 7.119, 22.016], [-8.944, 6.228, 22.016], [-11.463, 5.338, 22.016], [-8.937, 3.557, 22.016], [-11.47, 8.009, 22.016], [-5.155, 3.556, 24.238], [-5.162, 6.228, 24.238], [-7.681, 5.338, 24.238], [-10.2, 4.447, 24.238], [-7.688, 8.009, 24.238], [-10.207, 7.119, 24.238]]}, "structure_relaxed_by_DFT": {"cell_angstrom": [[-0.014, 5.344, 0.0], [-7.564, 0.0, 0.0], [0.0, 0.0, 29.738]], "elements": ["O", "O", "O", "La", "La", "Al", "Al", "O", "O", "O", "O", "O", "O", "La", "La", "Al", "Al", "O", "O", "O", "O", "O", "O", "La", "La", "Al", "Al", "O", "O", "O", "O", "O", "O", "La", "La", "Al", "Al", "O", "O", "O", "Mo", "Mo", "Mo", "Mo", "Mo", "Mo", "Mo", "Mo", "Mo", "Mo", "Mo", "Mo", "Mo", "Mo", "Mo", "Mo", "Mo", "Mo", "Mo", "Mo", "Mo", "Mo", "Mo", "Mo"], "positions_angstrom": [[-3.806, 1.671, 5.5], [-7.553, 3.668, 5.5], [-1.905, 5.341, 6.412], [-1.898, 2.67, 6.418], [-5.68, 2.669, 6.457], [-0.032, 5.124, 6.594], [-3.764, 0.216, 6.594], [-5.687, 5.342, 6.539], [-3.74, 3.911, 7.615], [-0.057, 1.429, 7.616], [-0.078, 4.144, 8.091], [-3.719, 1.197, 8.091], [-5.68, 2.671, 9.063], [-5.687, 5.342, 9.209], [-1.904, 5.342, 9.22], [-3.802, 2.677, 9.187], [-7.558, 2.665, 9.187], [-1.898, 2.671, 9.292], [-7.461, 1.261, 10.464], [-3.898, 4.082, 10.464], [-7.468, 3.933, 10.614], [-3.891, 1.41, 10.614], [-1.905, 5.325, 11.759], [-1.9, 2.671, 11.861], [-5.686, 2.669, 11.856], [-7.565, 5.344, 11.88], [-3.796, -0.001, 11.876], [-5.687, 5.36, 11.986], [-3.74, 3.908, 13.075], [-0.102, 1.433, 13.078], [-3.703, 1.212, 13.389], [-0.043, 4.131, 13.398], [-5.685, 2.634, 14.373], [-5.691, 5.329, 14.569], [-1.909, 5.318, 14.565], [-3.784, 2.735, 14.484], [-0.02, 2.594, 14.504], [-1.889, 2.736, 14.568], [-7.56, 1.214, 15.742], [-3.849, 4.109, 15.736], [-6.442, 4.433, 17.699], [-6.416, 7.153, 17.482], [-8.876, 6.202, 17.58], [-11.396, 5.377, 17.472], [-8.897, 3.547, 17.608], [-11.507, 8.004, 17.476], [-5.133, 3.567, 19.762], [-5.132, 6.255, 19.771], [-7.66, 5.356, 19.787], [-10.192, 4.452, 19.754], [-7.679, 8.004, 19.782], [-10.208, 7.124, 19.772], [-6.405, 4.457, 22.032], [-6.412, 7.128, 22.032], [-8.931, 6.238, 22.032], [-11.45, 5.347, 22.032], [-8.924, 3.566, 22.032], [-11.457, 8.019, 22.032], [-5.142, 3.566, 24.254], [-5.149, 6.238, 24.254], [-7.668, 5.347, 24.254], [-10.187, 4.457, 24.254], [-7.675, 8.019, 24.254], [-10.194, 7.128, 24.254]]}, "run_times": ["search of a film's placings with PET-MAD (64 atoms): 34 s on 16 vCPUs (Intel Xeon).", "r²SCAN+rVV10 relaxation of a slab, 5 runs (24 to 64 atoms): 37 to 258 s each on 16 vCPUs (AMD EPYC, Intel Xeon).", "r²SCAN+rVV10 levels of a slab (64 atoms): 45 s on 16 vCPUs (AMD EPYC)."]}